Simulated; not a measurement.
{"formula": "Na3Tm2BiS6", "space_group": "C2/m", "property": "band gap", "method": {"name": "HSE06, without phonons or spin–orbit coupling, but for the values that name the coupling", "program": "Our DFT code (and our DFT code for the ground state's spin–orbit coupling)", "known_error": "In our tests on 56 compounds of Tl, Pb or Bi, HSE06 without spin–orbit coupling missed the measured gap by 0.5 eV on average, and was usually too wide."}, "notes": ["HSE06's band edges were sought on its k-mesh, at points where the ground state's bands lie at or near their edges, and where its own levels pointed to a narrower gap. So a place that symmetry doesn't fix is usually taken from those bands, and is only rough.", "Real 4f levels can lie within the gap, and absorb light below it.", "In our tests on 16 gaps under 4 eV, HSE06 with the coupling was 0.2 eV narrower than measured on average, and it can be 1 eV narrower in an ionic crystal.", "Coordinates of k are in the reciprocal axes of the conventional cell.", "The remaining notes are on the crystal's structure and ground state.", "Tm is calculated as trivalent, with its 4f electrons held in the core, so their moment and levels are left out. Its PAW file is pslibrary's, regenerated with an added f projector that was set by agreement with VASP.", "Tm's empty 4f level may really lie below the conduction band, and narrow the gap."], "structure": {"cell": {"a": 6.868, "b": 11.896, "c": 7.016, "beta": 109.08}, "sites": [["Na", "2a", 0, 0, 0], ["Na", "4g", 0, 0.3368, 0], ["Tm", "4h", 0, 0.1671, 0.5], ["Bi", "2d", 0, 0.5, 0.5], ["S", "4i", 0.2318, 0, 0.7288], ["S", "8j", 0.2487, 0.3278, 0.7287]], "relaxed_in": "r²SCAN", "starting_structure": "a calculated one from the Alexandria database"}, "values": {"band_gap_eV": 3.63, "gap_type": "indirect", "valence_top_at": "near k = (0.22, 0.17, 0.19)", "conduction_bottom_at": "zone-boundary point k = (0, 1, 0)", "least_direct_gap_eV": 3.94, "least_direct_gap_at": "near k = (0.22, 0.17, 0.19)", "band_gap_with_spin_orbit_eV": 3.12, "least_direct_gap_with_spin_orbit_eV": 3.13}, "ground_state": {"method": "r²SCAN", "program": "Our DFT code, and our DFT code for spin–orbit coupling", "energy_above_hull_meV_per_atom": 1, "band_gap_eV": 3.18, "band_gap_with_spin_orbit_eV": 2.67, "magnetic_order_without_4f_moments": "none"}, "notes_on_the_results": {"notes": ["The gap with spin–orbit coupling is HSE06's, less the 0.51 eV that the coupling takes from the gap in r²SCAN on this structure. That is only an estimate. The least direct gap with it is estimated in the same way. HSE06 itself wasn't run with the coupling, which the build that ran it can't add with 4f electrons in the core.", "The remaining notes are on the crystal's structure and ground state.", "The earlier builds can't add it with PAW files that hold 4f electrons in the core. The two runs' gaps are 2.65 eV with the coupling and 3.16 eV without it, and the gap that is given adds that change to the ground state's own."]}, "run_times": {"this_property": ["Our DFT code, HSE06 single point with band energies (12 atoms, 3×3×3 k-mesh, bands at 8 k-points): 3.3 min on 16 vCPUs (Intel Xeon)."]}}